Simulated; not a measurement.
{"formula": "YZr2Fe", "space_group": "Immm", "property": "plasma frequency and Fermi velocity", "method": {"name": "r²SCAN", "program": "The DFT code and BoltzTraP2 26.3.1", "known_error": "In our tests on 28 metals, its plasma frequencies missed the measured ones by 13% in the median and were mostly too high, most of all in the magnets Fe and FeSn, at 1.7 and 2.6 times the measured."}, "notes": ["BoltzTraP2 interpolated the bands from 518 irreducible k-points. The sums over the Fermi surface are at 300 K, without spin–orbit coupling. The plasma frequency is Drude's, unscreened. All electrons are taken to have one mean free path λ, which isn't calculated. Correlations that make electrons heavier are left out.", "These are the figures of the magnetic order that is given, and can change much with that order.", "The remaining notes are on the crystal's structure and ground state.", "r²SCAN puts the magnetic metals Cr, Fe and Co too low in energy beside many of their compounds, so one that has been made can seem unstable, most of all where that element is among its competing phases.", "r²SCAN can give a metal moments that are too large, or that the real one lacks, and can choose the wrong order."], "structure": {"cell": {"a": 3.348, "b": 5.099, "c": 10.22}, "sites": [["Y", "2a", 0, 0, 0], ["Zr", "4j", 0.5, 0, 0.2973], ["Fe", "2c", 0.5, 0.5, 0]], "relaxed_in": "r²SCAN", "starting_structure": "a calculated one from the Alexandria database"}, "values": {"plasma_frequency_eV": 3.2, "rms_fermi_velocity_1e5_m_per_s": 3.4, "resistivity_times_mean_free_path_1e-16_ohm_m2": 17.7, "lowest_plasma_frequency_eV": 2.41, "highest_plasma_frequency_eV": 4.07, "resistivity_times_mean_free_path_along_best_axis_1e-16_ohm_m2": 12.0, "resistivity_times_mean_free_path_along_worst_axis_1e-16_ohm_m2": 28.9}, "ground_state": {"method": "r²SCAN", "program": "dft", "energy_above_hull_meV_per_atom": 165, "magnetic_order": "antiferromagnetic"}, "notes_on_the_results": {"notes": ["The plasma frequency is 4.07 eV along a, 2.90 along b and 2.41 along c, with a root mean square of 3.20. On their own k-mesh, these sums have 0.74 states per eV and atom at the Fermi level.", "The resistivity times λ is 12.0 × 10⁻¹⁶ Ω m² along a, 19.5 along b and 28.9 along c, with a harmonic mean of 17.7."]}, "run_times": {"this_property": ["r²SCAN single point with band energies, 5 runs (8 atoms, 512 k-points, spin-polarised): from 12 s (bands at 88 k-points) to 35 s (bands at 320 k-points) on 16 vCPUs, summing to 98 s.", "BoltzTraP2, band interpolation and Boltzmann transport, 3 runs (8 atoms, 16 bands): from 5 s (88 irreducible k-points) to 7 s (518 irreducible k-points) on 4 vCPUs (AMD EPYC), summing to 18 s.", "Together these used 27 vCPU-minutes."]}}